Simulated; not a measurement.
{"step": "Mo(N(CH3)2)* → Mo* + N(CH3)2*", "face": "Mo(321)", "about": "Part of a network of reactions for the thermal atomic layer deposition of Mo on itself. The slab was cut from the crystal at rev-vdW-DF2's lattice (a = 3.149 Å), and is 8.2 Å thick, with its lowest 45% of atoms held. It has narrow (110) terraces, between close-packed steps. In rev-vdW-DF2's tests of this slab with Cl, CO and an adatom, a finer k-mesh than the energies' moved an energy of adsorption by up to 0.02 eV (0.9%), a wider cell (where the site was the same) by 0.010 eV (0.5%), and more held layers by 0.007 eV (0.4%), where the percentages are of those energies' mean size.", "method": "Plane-wave PAW DFT in our DFT code. rev-vdW-DF2 made the structures and vibrations, from starts that learned potentials proposed, and r²SCAN+rVV10, optB88-vdW and RPBE are single points on those structures. optB88-vdW is close kin to rev-vdW-DF2, so their agreement shows little, and RPBE has no dispersion, so it binds large fragments too weakly. A star marks what is adsorbed. Each fragment is alone in its cell on a clean face, where a film that grows is crowded and rough. Energies are electronic, with no zero-point energy unless they say so. The slab is Mo66, with its lowest 30 atoms held, in a cell of 1.11 nm² by 25 Å, with a dipole correction. Its k-mesh is 2×2 shifted for structures and 3×3 for energies, which are extrapolated from a Gaussian smearing of 0.2 eV. Each energy had a search for lower electronic states. rev-vdW-DF2's also tested for a magnet, and the other methods have spin only where it found one. Wavenumbers are with the slab held still, so by the reduced mass the stretch of a bond to one of its atoms is too low, by up to about half where that atom is much the lighter. Reactants and products are each at their lowest found, and apart, from runs that aren't among those timed here. Atoms count as bonded within 1.22 times the sum of their covalent radii plus 0.1 Å, and hollows of different stacking aren't told apart.", "search": "The learned potential PET-MAD began 18 scans and 40 guesses with the bonds half made, and refined the lowest, which it also tried at 24 other places. Another learned potential climbed from 32 copies of the lowest tops. DFT tried 2 of the lowest paths, and a lower one may exist. Moves between sites and conformers are taken to be faster than the step. One calculator jumped between all these structures, which is the likely cause of any warning on its trajectory's energy.", "known_errors": ["Against 15 barriers of small molecules on Ru, Rh, Ir and NiAl, derived from measurements (three are those of functionals that match molecular beams, one of them RPBE), the mean absolute error was 0.41 eV (46% of the mean size) in rev-vdW-DF2, 0.50 (55%) in r²SCAN+rVV10, 0.35 (39%) in optB88-vdW and 0.16 (18%) in RPBE. On average rev-vdW-DF2 put the 7 from the gas 0.56 eV (77%) too low, the 5 splittings on the surface 0.29 eV (31%) too low and the 3 recombinations 0.28 eV (22%) too high. In rev-vdW-DF2, 29 differences between them of over 0.2 eV (0.87 on average) were 58% off, and 86% had the right sign. So rev-vdW-DF2 missed our pass mark (0.2 eV and 25%, with differences under 50% off and 85% right in sign). RPBE met it. Trends between faces are barely tested. No measured case had a halogen, a precursor or a large ligand, or was on Mo or a silicide.", "In all 26 whole reactions that were checked against tabulated enthalpies (of metal halides, carbonyls and RuO₄), all four methods put the way from the gaseous precursor to the film too far uphill, by a mean 1.6 to 1.9 eV a molecule (47% to 57% of the mean size). Their spread doesn't show this error, and how it's shared among the steps is unknown.", "A random 162 steps were searched again on PET-MAD alone, about three times as hard and from another seed. In rev-vdW-DF2 its top was over 0.1 eV lower (about 14% of a typical barrier) in 24, and that much higher in 11. Only 10 of the lower ones were converged saddles that lead to the products, and those were at most 0.5 eV lower.", "As a test of the program alone, VASP made r²SCAN+rVV10 single points on the same structures for 1099 steps of smaller fragments without spin. Its barriers differed from our DFT code's by a mean 0.004 eV (0.6% of their mean size), and by at most 0.03."], "outcome": "The top is a saddle that was converged on DFT's forces, with a negative curvature along its mode. DFT relaxations from its two sides gave the structures before and after it. Those could stop at 0.05 eV/Å, so either may be a shelf and no true minimum.", "top_above_the_reactants_eV": {"rev-vdW-DF2": 0.35, "r²SCAN+rVV10": 0.35, "optB88-vdW": 0.35, "RPBE": 0.43, "range": "0.08 eV, 22% of their mean size (0.00 eV without RPBE)"}, "reaction_energy_eV": {"rev-vdW-DF2": -0.37, "r²SCAN+rVV10": -0.36, "optB88-vdW": -0.38, "RPBE": -0.37, "range": "0.02 eV, 5% of their mean size (0.02 eV without RPBE)", "signs": "agree"}, "rates": {"about": "By transition-state theory, at kT/h over the highest in free energy of the top and the two sides, with no tunnelling, diffusion or count of equivalent paths. Where two fragments meet, a constant is per site, and is to be multiplied by both coverages. The adsorbate's atoms vibrate harmonically on a rigid slab, with imaginary modes and those under 50 cm⁻¹ raised to that, which understates the entropy of what is loosely bound.", "°C": [200, 300, 400], "forward": {"rev-vdW-DF2_zero_point_change_to_the_top_eV": -0.02, "rev-vdW-DF2_prefactor_over_the_top_at_300_°C_per_s": "4.2e+12", "log10_rate_constant_per_s": {"rev-vdW-DF2": [9.1, 9.7, 10.2], "r²SCAN+rVV10": [9.0, 9.7, 10.1], "optB88-vdW": [9.0, 9.7, 10.1], "RPBE": [8.3, 9.0, 9.6], "range": [0.8, 0.7, 0.6], "range_without_RPBE": [0.1, 0.0, 0.1]}}, "backward": {"rev-vdW-DF2_zero_point_change_to_the_top_eV": -0.03, "rev-vdW-DF2_prefactor_over_the_top_at_300_°C_per_s": "3.6e+12", "log10_rate_constant_per_s": {"rev-vdW-DF2": [5.2, 6.5, 7.4], "r²SCAN+rVV10": [5.3, 6.6, 7.5], "optB88-vdW": [5.0, 6.3, 7.3], "RPBE": [4.3, 5.8, 6.8], "range": [1.0, 0.8, 0.7], "range_without_RPBE": [0.3, 0.3, 0.2]}}}, "in_rev-vdW-DF2": {"apart": {"Mo(N(CH3)2)*": "Mo to 6 Mo; N to 1 Mo", "Mo*": "Mo to 6 Mo", "N(CH3)2*": "N to 2 Mo"}, "along_the_path": {"before": {"eV_against_the_top_on_the_structures_mesh": -0.34, "parting_Mo1–N6_Å": 2.19, "bonded": "Mo to 6 Mo; N to 1 Mo"}, "top": {"eV_against_the_top_on_the_structures_mesh": 0.0, "parting_Mo1–N6_Å": 2.53, "bonded": "Mo to 6 Mo; N to 1 Mo"}, "after": {"eV_against_the_top_on_the_structures_mesh": -0.65, "parting_Mo1–N6_Å": 3.74, "bonded": "Mo to 6 Mo; N to 2 Mo"}}, "at_the_top": {"bonds_to_the_slab_Å": {"Mo1–Mo(s)": [2.44, 2.54, 2.55, 2.9, 3.12, 3.13], "N6–Mo(s)": [2.14]}, "own_bonds_Å": {"Mo1–N6": 2.53, "C2–N6": 1.47, "N6–C7": 1.48}, "bader_charge_e": -0.47, "bader_charges_e": {"Mo1": 0.06, "C2": 0.28, "N6": -1.12, "C7": 0.29}, "work_function_eV": {"clean": 4.45, "with_it": 3.87}, "d_band_centre_of_the_bonded_atoms_when_clean_eV": -0.2, "largest_move_of_a_slab_atom_Å": 0.12, "wavenumbers_cm-1": "134i 75 91 112 115 160 180 209 238 246 293 467 881 1011 1060 1094 1099 1195 1375 1396 1399 1415 1427 1441 2846 2874 2883 2933 2959 2967", "structure_Å": "Mo1 0.00 0.00 0.74; C2 1.61 -2.20 2.36; H3 2.31 -1.95 1.54; H4 1.92 -3.17 2.80; H5 1.71 -1.43 3.15; N6 0.23 -2.26 1.86; C7 -0.67 -2.62 2.97; H8 -0.65 -1.84 3.76; H9 -0.37 -3.59 3.42; H10 -1.71 -2.72 2.61; Mo(s) -1.00 0.39 -1.45; Mo(s) 1.03 -1.53 -1.49; Mo(s) 1.93 0.88 -0.67; Mo(s) -0.05 2.79 -0.67; Mo(s) -3.01 -0.42 0.01; Mo(s) -0.96 -2.26 0.08"}}, "run_times": ["a search for a fragment's poses with the learned potential PET-MAD (76 atoms): 389 s on 16 vCPUs (Intel Xeon).", "a search for a step's saddles with the learned potential PET-MAD (76 atoms): 726 s on 16 vCPUs (AMD EPYC).", "rev-vdW-DF2 search for a saddle and its ends in our DFT code, with the learned potential PET-MAD choosing the steps (76 atoms): 592 s on 16 vCPUs (AMD EPYC).", "rev-vdW-DF2 relaxation of a slab in our DFT code (66 atoms): 29 s on 16 vCPUs (AMD EPYC).", "rev-vdW-DF2 single point on a slab in our DFT code, with a search for lower electronic states, 3 runs (66 to 76 atoms): 16 to 437 s each on 16 vCPUs (AMD EPYC, Intel Xeon).", "r²SCAN+rVV10 single point on a slab in our DFT code, with a search for lower electronic states, 2 runs (66 to 76 atoms): 117 to 351 s each on 16 vCPUs (AMD EPYC, Intel Xeon).", "optB88-vdW single point on a slab in our DFT code, with a search for lower electronic states, 2 runs (66 to 76 atoms): 36 to 126 s each on 16 vCPUs (AMD EPYC, Intel Xeon).", "RPBE single point on a slab in our DFT code, with a search for lower electronic states, 2 runs (66 to 76 atoms): 34 to 51 s each on 16 vCPUs (AMD EPYC).", "searches for saddles and their ends with a learned potential, and not DFT (76 atoms): 51 s on one shared H100.", "rev-vdW-DF2 force constants of an adsorbate by finite differences in our DFT code, 2 runs (76 atoms): 456 to 465 s each on 16 vCPUs (AMD EPYC)."]}